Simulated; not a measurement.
{"fragment": "MoCl4", "formula": "MoCl4", "covered_by": "CH3*, 8 in the cell, or 6.5 a nm²", "face": "tetragonal MoSi₂(112)", "about": "Part of a network of reactions for the thermal atomic layer deposition of MoSi2 on itself. The slab was cut from the crystal at rev-vdW-DF2's lattice (a = 3.215, c = 7.867 Å), and is 8.3 Å thick, with its lowest 57% of atoms held and Si outermost. In rev-vdW-DF2 it had the lowest surface energy of 19 endings of 9 low-index faces that aren't polar, each in its smallest cell, at chemical potentials midway between those of the film's equilibria with its two neighbouring solids. In rev-vdW-DF2's tests of this slab with Cl, CO and an adatom, a finer k-mesh than the energies' moved an energy of adsorption by up to 0.02 eV (1.8%), a wider cell (where the site was the same) by 0.03 eV (2.3%), and more held layers by 0.09 eV (7.4%), where the percentages are of those energies' mean size. Its outer atoms shift off their symmetric places, in patterns that lie within 0.02 eV a cell of one another. The film is taken to be this form of the crystal, though it may grow in another, or be amorphous.", "method": "Plane-wave PAW DFT in our DFT code. rev-vdW-DF2 made the structures and vibrations, from starts that learned potentials proposed, and r²SCAN+rVV10, optB88-vdW and RPBE are single points on those structures. optB88-vdW is close kin to rev-vdW-DF2, so their agreement shows little. RPBE has no dispersion, so it binds large fragments too weakly, to the slab and to each other. A star marks what is adsorbed. Energies are electronic, with no zero-point energy unless they say so. PET-MAD ran with D3 dispersion. The slab is Mo24Si60, with its lowest 48 atoms held, in a cell of 1.24 nm² by 27.5 Å, with a dipole correction. Its k-mesh is 2×2 shifted for structures and 3×3 for energies, which are extrapolated from a Gaussian smearing of 0.2 eV. Each energy had a search for lower electronic states. rev-vdW-DF2's also tested for a magnet, and the other methods have spin only where it found one. In a bond or a structure the slab's atoms are marked (s) and the layer's (l), and z is from the slab's highest atom under the layer alone. Atoms count as bonded within 1.22 times the sum of their covalent radii plus 0.1 Å, and hollows of different stacking aren't told apart. Wavenumbers are with the slab held still, so by the reduced mass the stretch of a bond to one of its atoms is too low, by up to about half where that atom is much the lighter. The layer is held still too, so the stretch of a heavy atom's bond to one of its light atoms can be several times too low. The layer's copies are spectators, and whatever the equation names is added to them. Every structure has that same count, which stay whole on the slab but are arranged anew, and its energy is taken against the layer alone, as its own search arranged it, which needn't be the lowest way. What is added can squeeze the spectators into the rest of a small cell, which can cost more than on a wide face at this coverage. Only a metal atom that is added, bare or in a complex, may bond to spectators, and not if one of its ligands is their like. Any other bond to one counts as another species, and so as another step. Whether such a layer would form, or last at a process's temperature, isn't tested here.", "the_layer_alone_in_rev-vdW-DF2": {"copies_by_their_bonds": {"C to 1 Si": 7, "C to 1 Mo and 1 Si; H to 1 Mo": 1}, "it_rebuilds_the_face": "It moves atoms of the slab by up to about 1.2 Å."}, "known_errors": ["Against 9 binding energies of H, O and small molecules on Ru, Rh and Ir, derived from measurements, the mean absolute error was 0.33 eV (29% of the mean size) in rev-vdW-DF2, 0.49 (43%) in r²SCAN+rVV10, 0.33 (29%) in optB88-vdW and 0.29 (25%) in RPBE. In rev-vdW-DF2, all of them were too strong. RPBE's error is mostly that of NH₃ and two alkanes, which it binds too weakly or not at all. In rev-vdW-DF2, 7 differences between them of over 0.2 eV (0.61 on average) were 25% off, and 100% had the right sign. So rev-vdW-DF2 missed our pass mark (0.2 eV and 25%, with differences under 50% off and 85% right in sign). Trends between faces are barely tested. No measured case had a halogen, a precursor or a large ligand, or was on Mo or a compound.", "In all 26 whole reactions that were checked against tabulated enthalpies (of metal halides, carbonyls and RuO₄), all four methods put the way from the gaseous precursor to the film too far uphill, by a mean 1.6 to 1.9 eV a molecule (47% to 57% of the mean size). Their spread doesn't show this error, and how it's shared among the steps is unknown.", "That check is of clean faces. Among spectators only two values were checked, water's binding among O on Ru and CO's barrier to burning among O on Rh (with 0.44 of a layer, against the measured 0.5), and the mean absolute error was 0.18 eV (20% of the mean size) in rev-vdW-DF2, 0.33 (37%) in r²SCAN+rVV10, 0.18 (21%) in optB88-vdW and 0.27 (30%) in RPBE. These are too few for a pass.", "A lower arrangement may exist. A fragment that is no step's reactant has seldom had such a start.", "Of 161 random states and tops on covered faces, a search twice as long from another seed found one lower by over 0.1 eV for 29 (18%), by 1.12 eV at most, and only a higher one for 25. It found one for 1 of the 2 that had none.", "In 14 random cases with no spin in the narrower cells, VASP's r²SCAN+rVV10 gave the saddles' heights over their two ends within 0.008 eV of this program's on average (1.0% of their mean size), and 0.04 eV at worst."], "search": "The learned potential PET-MAD relaxed 112 starts, and then 64 changes to the lowest. The starts brought the free molecule down onto the layer or into a hole in it, or took its poses from the clean face, so a lower form may lie behind a barrier. Some were set aside, as one of the slab's atoms left its site (28 starts); it broke up (1 start). Another learned potential relaxed the lowest again. DFT relaxed 4 of the proposed structures.", "reaction": "MoCl4(g) → MoCl4*", "its_energy_eV": {"covered": {"rev-vdW-DF2": -0.82, "r²SCAN+rVV10": -0.68, "optB88-vdW": -0.92, "RPBE": 2.03, "range": "2.95 eV, 265% of their mean size (0.24 eV without RPBE)", "signs": "differ, but only by RPBE's"}, "clean": {"rev-vdW-DF2": -2.7, "r²SCAN+rVV10": -2.71, "optB88-vdW": -2.69, "RPBE": -1.16}}, "rise_from_the_clean_face_eV": {"rev-vdW-DF2": 1.88, "r²SCAN+rVV10": 2.03, "optB88-vdW": 1.77, "RPBE": 3.18, "range": "1.41 eV, 64% of their mean size (0.26 eV without RPBE)", "signs": "agree"}, "entrance": "PET-MAD pressed the molecule through the layer onto the slab and lifted it off in several ways, and DFT relaxed only the highest point of the lowest one or two, with the height of its centre held and springs that keep its bonds from stretching far, which can raise it. A point whose layer then moved by over 0.8 Å is passed over, so the easiest way in may be lower. It lay 5.3 Å from the slab, and at -0.19 eV against the free molecule in rev-vdW-DF2. So no clear barrier over the gas was seen, but the potential may hide one further in. The layer moved by up to 0.4 Å in that relaxation, so a point further in may lie higher.", "in_rev-vdW-DF2": {"bonded": "Mo to 1 Mo and 2 Si; Cl to 1 Si (×2)", "bonded_on_the_clean_face": "Mo to 1 Mo and 2 Si; Cl to 1 Si (×3)", "bonds_to_the_slab_Å": {"Mo1–Si(s)": [2.46, 2.63], "Mo1–Mo(s)": [2.65], "Cl2–Si(s)": [2.23], "Cl5–Si(s)": [2.35]}, "own_bonds_Å": {"Mo1–Cl2": 2.57, "Mo1–Cl3": 2.39, "Mo1–Cl4": 2.37, "Mo1–Cl5": 2.48}, "bader_charge_e": -1.24, "bader_charges_e": {"Mo1": 1.07, "Cl2": -0.65, "Cl3": -0.54, "Cl4": -0.55, "Cl5": -0.57}, "work_function_eV": {"the_layer_alone": 4.03, "with_it": 4.89}, "to_the_nearest_spectators_Å": ["Cl3–H(l) 2.54", "Cl4–H(l) 2.55", "Cl4–H(l) 2.67"], "structure_Å": "Mo1 0.00 0.00 1.04; Cl2 -0.76 -2.44 1.27; Cl3 1.49 -0.88 2.69; Cl4 -1.88 0.25 2.46; Cl5 0.58 2.26 1.86; Mo(s) -0.70 0.04 -1.52; Si(s) 1.70 -0.92 -0.75; Si(s) 1.33 1.61 -0.27; Si(s) -1.58 -2.35 -0.80; H(l) 3.95 -1.23 2.19; H(l) -3.45 -1.24 1.11; H(l) -4.38 0.95 1.85"}, "doubts": ["Some of these results are doubtful; see the notes after them."], "notes_on_the_results": {"doubts": ["MoCl4*, with the layer, moves an atom of the slab by about 1.5 Å, so it doesn't simply lie on the face as that was cut.", "On PET-MAD 25 of 112 starts of MoCl4* on the clean face broke up, so it may split as it lands. Its state is only the lowest that stayed whole."]}, "run_times": ["a search for a fragment's layers with the learned potential PET-MAD (156 atoms): 6,639 s on 16 vCPUs (AMD EPYC).", "anneals by molecular dynamics, and relaxations with a learned potential, and not DFT (116 atoms): 93 s on one shared H100.", "relaxations with a learned potential, and not DFT, 2 runs (116 to 121 atoms): 1 to 3 s each on one shared H100.", "rev-vdW-DF2 relaxation of a slab in our DFT code, 9 runs (116 to 121 atoms): 142 to 587 s each on 16 vCPUs (AMD EPYC, Intel Xeon).", "rev-vdW-DF2 single point on a slab in our DFT code, with a search for lower electronic states, 7 runs (116 to 121 atoms): 44 to 830 s each on 16 vCPUs (AMD EPYC, Intel Xeon).", "a search for a fragment's poses with the learned potential PET-MAD (89 atoms): 1,670 s on 16 vCPUs (AMD EPYC).", "a search for a fragment's poses among spectators with the learned potential PET-MAD (121 atoms): 2,255 s on 16 vCPUs (Intel Xeon).", "r²SCAN+rVV10 single point on a slab in our DFT code, with a search for lower electronic states, 3 runs (116 to 121 atoms): 89 to 129 s each on 16 vCPUs (AMD EPYC).", "optB88-vdW single point on a slab in our DFT code, with a search for lower electronic states, 3 runs (116 to 121 atoms): 40 to 77 s each on 16 vCPUs (AMD EPYC, Intel Xeon).", "RPBE single point on a slab in our DFT code, with a search for lower electronic states, 3 runs (116 to 121 atoms): 37 to 132 s each on 16 vCPUs (AMD EPYC, Intel Xeon).", "rev-vdW-DF2 force constants of an adsorbate by finite differences in our DFT code (121 atoms): 585 s on 16 vCPUs (AMD EPYC).", "rev-vdW-DF2 relaxation with a molecule's height held in our DFT code, with the learned potential PET-MAD choosing the steps, 2 runs (121 atoms): 334 to 371 s each on 16 vCPUs (AMD EPYC, Intel Xeon).", "rev-vdW-DF2 single point on a slab in our DFT code, with a search for lower electronic states (121 atoms): 247 s on 32 vCPUs (Intel Xeon).", "r²SCAN+rVV10 single point on a slab in our DFT code, with a search for lower electronic states (121 atoms): 239 s on 32 vCPUs (AMD EPYC).", "optB88-vdW single point on a slab in our DFT code, with a search for lower electronic states (121 atoms): 149 s on 32 vCPUs (AMD EPYC).", "RPBE single point on a slab in our DFT code, with a search for lower electronic states (121 atoms): 115 s on 32 vCPUs (AMD EPYC)."]}